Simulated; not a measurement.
{"material": "amorphous P₁₂Se₈₈", "family": "infrared chalcogenide glasses", "design": {"base": "Se", "second": "P", "second_percent": 12, "third": null, "third_percent": 0, "fourth": null, "fourth_percent": 0}, "nominal_atomic_percent": {"P": 12.0, "Se": 88.0}, "method": "One cell of this glass, which learned potentials quenched from the melt and DFT then relaxed. One cell's values scatter about the glass's. The melts were cooled under a load, which was chosen to bring six trial glasses near their measured densities. So fast a quench leaves more disorder than a real glass has, and the composition may really crystallise or unmix. VASP then calculated the cells in r²SCAN+rVV10 at one k-point, without spin. A cell counts as relaxed if no force is over 0.15 eV/Å. A learned potential proposes how the ions follow a strain or a field, and directions in which it slides are pinned. That can leave one cell's modulus a fifth too high. The moduli are Voigt's averages, an upper bound. Neighbours are counted within 0.4 Å of the sum of their covalent radii but not across four-membered rings, and their means are over the atoms. The mean bond length averages each kind of bond's median. The formation energy is from the elements' crystals and molecules, whose runs had their own cutoff and k-meshes, with no correction. The electrons' responses are plain r²SCAN's. The spectrum is of independent electrons on a finer mesh, with the empty bands raised by HSE06's shift. Tauc's line is fitted where α is 100,000 to 400,000 per cm. The index is at 1550 nm, from that spectrum alone. The index leaves out the defects' absorption, below the Tauc gap or under 0.25 eV in r²SCAN. A nearly gapless cell's index can be a fifth from the others'.", "check_against_measurements": {"summary": "Against measurements on chalcogenide films and glasses, this method's mean error, and its root-mean-square error in a change, were: density 3% low and 4% (32 cases, and 1 with no value); Young's modulus 14% low and 20% (32 cases); index 7% high and 11% (18 cases); dielectric constant κ 4% high and 24% (8 cases, and 2 with no value); Tauc gap 22% low and 29% (27 cases). Over amorphous materials of all sorts, they were 1% high and 2% for 50 bond lengths, and 1% high and 13% for 53 coordination numbers. Between like materials the Tauc gap did no better than predicting no change. There were too few cases to judge dielectric constant κ. No formation energy or thermal conductivity was compared.", "properties": {"density": {"bar": "met", "least_change_taken_as_resolved": "10%"}, "Young's modulus": {"bar": "missed, with an error in a change of 20%, against a bar of 13% and 44% for predicting no change", "least_change_taken_as_resolved": "22%"}, "refractive index": {"bar": "missed, with an error in a change of 11%, against a bar of 3.5% and 22% for predicting no change", "least_change_taken_as_resolved": "13%"}, "mean bond length": {"bar": "missed, with an error in a change of 2.7% among films, against a bar of 2% and 22% for predicting no change", "least_change_taken_as_resolved": "4%"}, "mean coordination number": {"bar": "missed, with an error in a change of 13% (15% among films), against a bar of 10% and 69% for predicting no change", "least_change_taken_as_resolved": "17%"}}, "failed": {"Tauc gap, between like materials": "an error in a change of 29%, against a bar of 9% and 24% for predicting no change"}}, "atoms_in_the_cell": {"P": 12, "Se": 88}, "density_g_per_cm3": 3.97, "youngs_modulus_gpa": 10.56, "mean_coordination": 2.12, "mean_bond_length_angstrom": 2.331, "formation_energy_ev_per_atom": 0.08, "static_dielectric_constant": 8.211, "refractive_index": 2.656, "tauc_gap_ev": 1.525, "bulk_modulus_gpa": 9.179, "shear_modulus_gpa": 4.036, "electronic_dielectric_constant": 6.822, "hse06_gap_between_levels_at_gamma_ev": 1.782, "failures": [], "structure_from_the_learned_potential": {"cubic_cell_side_angstrom": 14.464, "positions_angstrom": {"P": [[1.801, 11.383, 9.664], [1.637, 13.54, 12.438], [11.665, 9.619, 12.941], [13.48, 13.504, 5.397], [7.667, 13.315, 4.197], [4.053, 1.869, 11.901], [6.244, 10.257, 9.115], [1.8, 12.93, 6.884], [8.671, 11.418, 12.968], [6.277, 0.552, 4.599], [11.787, 6.549, 14.454], [4.402, 12.581, 4.685]], "Se": [[7.92, 5.949, 8.268], [3.736, 13.427, 13.332], [4.791, 11.653, 10.188], [12.555, 1.141, 8.241], [4.211, 5.38, 5.918], [12.401, 13.509, 11.715], [7.231, 7.638, 14.267], [8.838, 2.525, 0.424], [10.351, 13.454, 10.507], [7.251, 13.835, 0.563], [9.3, 2.556, 12.578], [11.572, 11.316, 3.699], [9.164, 8.694, 7.333], [9.001, 2.25, 9.029], [1.106, 2.118, 2.691], [13.54, 10.538, 4.738], [7.342, 3.711, 11.892], [2.149, 4.581, 13.433], [8.14, 8.149, 5.256], [7.492, 3.618, 5.534], [10.071, 10.325, 14.421], [8.837, 13.187, 2.323], [1.712, 12.745, 1.62], [0.937, 0.253, 5.75], [14.463, 10.187, 8.939], [9.79, 7.111, 3.964], [0.345, 13.599, 14.288], [3.326, 11.641, 0.349], [4.069, 13.417, 6.751], [1.523, 13.611, 9.035], [2.275, 3.819, 3.74], [10.102, 8.127, 12.13], [10.704, 2.349, 7.434], [5.488, 3.405, 6.601], [5.562, 5.475, 2.829], [10.311, 10.709, 7.223], [9.318, 13.678, 5.679], [1.263, 3.385, 7.201], [1.102, 7.56, 4.117], [5.986, 6.509, 9.536], [13.276, 6.039, 7.342], [2.935, 11.041, 4.138], [6.771, 5.501, 0.501], [9.672, 11.227, 10.917], [5.734, 2.628, 13.233], [12.311, 0.936, 13.063], [1.283, 9.017, 7.325], [5.703, 8.945, 1.941], [2.735, 2.224, 13.738], [14.125, 4.271, 8.657], [2.098, 8.779, 0.721], [1.082, 11.409, 11.839], [10.203, 5.118, 5.228], [2.675, 5.312, 7.629], [6.44, 11.464, 4.55], [8.798, 13.749, 13.301], [12.395, 5.824, 2.099], [13.497, 6.009, 13.018], [6.378, 13.226, 10.926], [4.488, 3.447, 2.839], [12.065, 12.308, 1.665], [12.435, 13.406, 7.42], [3.578, 3.554, 10.463], [7.275, 0.927, 7.938], [12.518, 4.907, 5.421], [8.966, 4.71, 1.177], [1.36, 6.861, 1.907], [6.73, 10.64, 13.157], [6.447, 8.484, 10.66], [3.848, 5.299, 12.036], [5.021, 9.45, 7.426], [9.656, 5.4, 9.755], [13.039, 0.001, 2.234], [3.194, 8.254, 8.415], [12.737, 8.601, 0.299], [13.667, 2.461, 11.812], [8.658, 12.411, 7.542], [11.017, 7.294, 10.068], [7.462, 2.114, 3.55], [14.395, 3.013, 0.847], [5.784, 0.691, 9.714], [12.197, 0.58, 4.316], [12.497, 4.451, 11.556], [4.558, 14.318, 3.197], [13.337, 8.17, 4.51], [12.244, 3.544, 1.641], [4.415, 9.003, 3.828], [4.26, 8.162, 0.113]]}}, "structure_relaxed_by_dft": {"cubic_cell_side_angstrom": 14.522, "positions_angstrom": {"P": [[1.813, 11.468, 9.547], [1.872, 13.5, 12.356], [11.583, 9.57, 13.088], [13.705, 13.666, 5.502], [7.52, 13.233, 4.5], [3.978, 2.021, 11.804], [6.071, 10.268, 8.802], [1.885, 13.1, 6.962], [8.607, 11.418, 13.164], [6.382, 0.588, 4.701], [11.865, 6.432, 14.437], [4.144, 12.639, 4.631]], "Se": [[8.16, 5.972, 8.27], [3.892, 13.53, 13.453], [4.883, 11.635, 10.206], [12.629, 0.96, 8.568], [4.414, 5.742, 5.645], [12.287, 13.558, 12.164], [7.102, 7.565, 14.133], [8.845, 2.474, 0.281], [10.335, 13.5, 10.719], [7.077, 13.681, 0.818], [9.291, 2.514, 12.458], [11.669, 11.371, 3.777], [9.244, 8.758, 7.381], [9.133, 2.282, 9.1], [1.197, 2.075, 2.622], [13.614, 10.521, 4.775], [7.354, 3.722, 11.807], [2.212, 4.639, 13.581], [8.273, 8.15, 5.305], [7.603, 3.714, 5.411], [10.026, 10.301, 0.058], [8.684, 13.182, 2.554], [1.613, 12.865, 1.583], [0.964, 0.463, 6.026], [14.373, 10.555, 8.829], [9.946, 7.083, 4.069], [0.46, 13.724, 14.058], [3.393, 11.831, 0.472], [4.147, 13.48, 6.757], [1.684, 13.733, 9.197], [2.466, 3.806, 3.54], [10.109, 8.057, 12.216], [10.969, 2.346, 7.665], [5.563, 3.74, 6.427], [5.443, 5.562, 2.476], [10.429, 10.77, 7.265], [9.387, 13.759, 5.655], [1.483, 3.648, 6.85], [1.093, 7.471, 4.175], [6.204, 6.527, 9.467], [13.413, 6.053, 7.335], [2.219, 11.855, 4.195], [6.636, 5.382, 0.287], [9.66, 11.295, 11.105], [5.748, 2.576, 13.128], [12.066, 1.074, 13.234], [0.987, 8.516, 8.087], [5.748, 8.552, 1.957], [2.788, 2.288, 13.735], [14.492, 4.299, 8.509], [2.095, 8.982, 0.868], [1.489, 11.334, 11.817], [10.351, 5.054, 5.282], [2.865, 5.589, 7.339], [5.738, 10.925, 4.46], [8.645, 13.719, 13.631], [12.474, 5.712, 2.025], [13.609, 5.997, 13.01], [6.493, 13.23, 10.795], [4.667, 3.328, 2.788], [12.084, 12.37, 1.718], [12.549, 13.424, 7.462], [3.567, 3.852, 10.525], [7.376, 1.083, 7.927], [12.677, 4.908, 5.411], [8.881, 4.668, 0.991], [1.363, 6.979, 1.913], [6.7, 10.559, 13.342], [6.484, 8.61, 10.455], [3.902, 5.466, 12.235], [4.468, 9.346, 7.559], [9.874, 5.455, 9.8], [13.249, 14.405, 2.302], [2.973, 8.42, 9.235], [12.666, 8.502, 0.375], [13.655, 2.366, 11.957], [8.883, 12.548, 7.599], [11.136, 7.392, 10.139], [7.554, 2.113, 3.548], [14.503, 2.897, 0.779], [5.892, 0.678, 9.663], [12.384, 0.597, 4.339], [12.699, 4.434, 11.493], [4.665, 14.437, 3.278], [13.394, 8.162, 4.482], [12.334, 3.427, 1.543], [4.38, 9.078, 3.837], [4.181, 8.328, 0.078]]}}, "run_times": ["melt and quench on a learned NEP in LAMMPS, and an anneal on PET-MAD-S 1.6, 6 runs (100 atoms): 670 to 850 s each on 4 vCPUs (AMD EPYC, Intel Xeon).", "r²SCAN+rVV10 relaxation in VASP, 6 runs (100 atoms): 562 to 2,171 s each on 16 vCPUs (AMD EPYC, Intel Xeon).", "r²SCAN response to a field in VASP, 3 runs (100 atoms): 1,167 to 2,875 s each on 16 vCPUs (AMD EPYC, Intel Xeon).", "r²SCAN+rVV10 force constants in VASP, 3 runs (100 atoms): 507 to 814 s each on 16 vCPUs (AMD EPYC, Intel Xeon).", "r²SCAN+rVV10 elastic constants in VASP, 6 runs (100 atoms): 789 to 1,427 s each on 16 vCPUs (AMD EPYC, Intel Xeon).", "HSE06 levels in VASP, 4 runs (100 atoms): 198 to 231 s each on 16 vCPUs (AMD EPYC, Intel Xeon).", "r²SCAN optical spectrum in VASP, 4 runs (100 atoms): 584 to 951 s each on 16 vCPUs (AMD EPYC, Intel Xeon).", "r²SCAN response to a field in VASP, with no result: 139 s on 16 vCPUs (AMD EPYC)."]}